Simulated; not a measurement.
{"formula": "NaReH2Cl8", "space_group": "P-1", "property": "band gap", "method": {"name": "HSE06, without phonons or spin–orbit coupling", "program": "dft", "known_error": "In our one test on a magnet of a 4d or 5d metal HSE06's gap was about 2 eV wider than the measured one, and in 44 magnetic insulators of 3d metals it missed by 0.7 eV on average."}, "notes": ["Whether the gap is direct is judged in the zone of the magnetic cell, which is twice as large as the crystal's primitive cell and folds its bands.", "Spin–orbit coupling, which is left out, may change this gap.", "The remaining notes are on the crystal's structure and ground state.", "The crystal's structure is within 0.1 Å of space group C2/m.", "The magnetic orders were compared without spin–orbit coupling, which is strong on Re, and can change which is lowest.", "r²SCAN+rVV10 can choose the wrong magnetic order, or give one to a crystal that really has none."], "caution": "The crystal's structure or ground state is in some doubt; see the notes after the results.", "structure": {"cell": {"a": 6.053, "b": 6.068, "c": 7.676, "alpha": 88.72, "beta": 87.92, "gamma": 73.86}, "sites": [["Na", "1a", 0, 0, 0], ["Re", "1b", 0, 0, 0.5], ["H", "2i", 0.2815, 0.2878, 0.1867], ["Cl", "2i", 0.2328, 0.7753, 0.2872], ["Cl", "2i", 0.2368, 0.2373, 0.4946], ["Cl", "2i", 0.2255, 0.769, 0.7125], ["Cl", "2i", 0.2898, 0.2903, 0.0174]], "relaxed_in": "r²SCAN+rVV10", "starting_structure": "a calculated one from the Alexandria database"}, "values": {"band_gap_eV": 0.92, "gap_type": "direct", "least_direct_gap_eV": 0.92, "band_gap_with_spin_orbit_eV": null}, "ground_state": {"method": "r²SCAN+rVV10", "program": "dft", "energy_above_hull_meV_per_atom": 10, "band_gap_eV": 0.16, "band_gap_with_spin_orbit_eV": 0.13, "magnetic_order": "antiferromagnetic", "kind_of_order_is_decided_in_this_method": false}, "notes_on_the_results": {"notes": ["HSE06 with spin–orbit coupling isn't set up here for magnets. The change that the coupling makes in r²SCAN+rVV10 would leave a gap of 0.90 eV, but what it does to this partly filled shell there needn't hold in HSE06.", "The remaining notes are on the crystal's structure and ground state.", "The crystal's relaxation moved far from the starting structure.", "The magnetic order is undecided, since the lowest states are too close to rank with confidence."]}, "run_times": {"this_property": ["HSE06 single point with band energies, 3 runs (24 atoms, 16 k-points, spin-polarised): from 49 s to 2.3 min (both of those: bands at 10 k-points) on 32 vCPUs, summing to 5.1 min.", "PBEsol+U single point, 4 runs (24 atoms, 9 k-points, spin-polarised): 12 to 14 s each on 4 vCPUs (Intel Xeon), summing to 50 s.", "PBEsol+U search for the lowest filling of the orbitals (24 atoms, 9 k-points, spin-polarised, light settings): 83 s on 4 vCPUs (Intel Xeon).", "PBEsol+U single point (24 atoms, 9 k-points, spin-polarised): 15 s on 4 vCPUs (Intel Xeon).", "Together these used 2.9 vCPU-hours."]}}